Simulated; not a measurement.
{"film": "RuAl", "face": "RuAl(110)", "precursor": "Ru(acac)2(CO)2", "co_reactants": ["Al(C2H5)3"], "abbreviations": {"Hacac": "acetylacetone (enol), C5H8O2", "acac": "acetylacetonate, C5H7O2"}, "about": "A calculated cycle of thermal atomic layer deposition (ALD), in growth on one face of the film itself, so it says nothing of nucleation on another material. Its values are calculated, and use a measurement only where they say so. The precursor and the process may never have been tried, and volatility wasn't calculated. * marks an adsorbed species, (g) a gas and (s) a solid. Formulas show which atoms are joined, and no multiple bonds.", "caveat": "In rev-vdW-DF2's tests of this slab with Cl, CO and an adatom, a finer k-mesh than the energies' moved an energy of adsorption by up to 0.007 eV (0.4%), a wider cell (where the site was the same) by 0.01 eV (0.6%), and more held layers by 0.05 eV (2.7%), where the percentages are of those energies' mean size. The clean slab has no moment in rev-vdW-DF2, but r²SCAN+rVV10 has a magnetic state that is 1 meV an atom lower, which isn't used.", "series": ["Thermal ALD on RuAl(110) with Al(C2H5)3, in which the metal's precursor changes", "Thermal ALD on RuAl(110) from Ru(acac)2(CO)2, in which the co-reactant changes", "Thermal ALD from Ru(acac)2(CO)2 and Al(C2H5)3, in which the film or its face changes"], "conditions": "Ru(acac)2(CO)2 at 10 Pa for 2 s, then Al(C2H5)3 at 100 Pa for 10 s, each followed by 5 s in vacuum. Single Al(C2H5)3 units are in equilibrium with larger molecules, which are taken to land as such units with no barrier.", "method": {"slab": "The slab was cut from the crystal at rev-vdW-DF2's lattice (a = 2.993 Å), and is 6.3 Å thick, with its lowest 50% of atoms held and Al and Ru outermost. In rev-vdW-DF2 its surface energy is 42% above that of the lowest face that was tried, (100), at chemical potentials midway between those of the film's equilibria with its two neighbouring solids.", "dft": "Plane-wave PAW DFT in our DFT code. Each adsorbed fragment and each step was calculated alone on a slab about 11 to 14 Å wide. Learned potentials proposed poses and paths, and rev-vdW-DF2 gave the structures and the adsorbates' harmonic vibrations. r²SCAN+rVV10, optB88-vdW and RPBE are single points on those. optB88-vdW is close kin to rev-vdW-DF2, so their agreement shows little. RPBE has no dispersion, and can leave a molecule unbound on those structures, which acts as a false barrier to its landing, so its kinetics means little for bulky precursors. r²SCAN+rVV10 would make this slab a magnet, so for states with a moment it ran without spin, and rev-vdW-DF2's change with spin was added. ", "network": "The steps were listed by rule: the loss of each ligand, the scissions of small fragments, chosen transfers of H and of ligands, and the ways to volatile products. A step outside that list may be faster. A metal complex or silane that any of our cycles doses is taken only in the pose in which it lands, even where a step makes it on the face. Some have a form that is lower by 0.2 to about 2 eV, so such a step can be far too slow. A larger ligand breaks down only by the one or two routes that a rough search with the learned potential PET-MAD found easiest, and takes H in one order. That choice matters: for one Ru precursor, adding other cycles' carbon fragments cut the growth 7 to 600 times, and the precursor's own deposition thousands of times. The co-reactant by itself runs on all this cycle's steps, which depend on the precursor's ligands, so its own deposit, and whether growth counts as self-limited, can differ greatly between cycles on one face.", "rates": "Harmonic transition-state theory, on the adsorbates' own modes less a saddle's lowest, with those under 50 cm⁻¹ raised to that, and ideal gases with their full entropy. There's no tunnelling, and equivalent paths count once. Diffusion and a molecule's landing in its adsorbed state are assumed to have no barrier. An atom joins or leaves a solid, with no barrier, as a bare adatom. On a flat face a lone one usually lies well above the solid, so the last ligand may leave more easily at a real step or island. A metal atom can also do so with one of the face's O, as at a kink, and in a further run with one halogen. Either can give etching, which may or may not be real. Where DFT's layers of a compound film's own elements, or of Al or Zn, gather into islands, atoms also pass straight between those and the solids, which can speed etching as well as growth, though a step's values are a lone adatom's. Other atoms first have to leave theirs.", "simulation": "Our own mean-field rate equations, with 15 sites a nm² and nothing fitted to measurements, ran from the clean face for up to 100 cycles. Residues can go on building up for thousands, so even a growth that isn't marked as still changing may later fall, or stop. By-products never return, one with a metal, Si or B but no C or H leaves no faster than its vapour pressure in that functional allows (where it isn't also a reactant, and the calculated solids and 100 Pa of O2 can make it up; RPBE's is often many powers of ten above the others', and can give false etching), and the face keeps its structure. In a cycle, residues stay on top and block the face, and a solid that their chemical potentials favour is only noted. The precursor was also run by itself, on the steps that all its cycles on this face share, and once more with its metal's carbides, nitrides, oxides and phosphides free to grow and one atomic layer of the film within reach. Any carbon of its own can also become graphite, with no barrier, in a third such run, and in no other. In those three its own O, and its N except on a nitride, are crowded as its other fragments are. No other solid has a surface of its own, so the model can miss the growth of an oxide that ends a real window. The cycles ended sooner only where they repeated exactly, or were very slow to integrate. Any others are marked as still changing if their deposit varied by over 5% plus 0.005 atoms a nm² in the last 30, unless they swing. A swing's mean can depend on the time steps. The metal and each calculated compound of the film's two elements can grow, with no barrier to nucleation or to mixing, though a bare metal atom reaches a compound only through its pure solid, and one atomic layer of the earlier film can react in each cycle, or in the whole of a reactant's run by itself. Many windows rest on that depth. Bare foreign adatoms that are under 1e-20 a site name no solid, unless the face also holds islands of them, or bare carbon chains.", "crowding": "A fragment's binding weakens as in DFT's layers of it, or of one with the same two or more atoms other than H, and steeply beyond the densest, which a small cell can make too sharp for a large ligand. Any other, and NH3, is raised by the layer's spreading pressure times its van der Waals footprint, and if it's volatile by at most its binding. Any attraction in DFT's layers is left out, unless single atoms gather into islands. A gas with a calculated vapour pressure counts as volatile above 1e-4 Pa, a sharp switch that can itself start or stop the growth. Only this cycle's own layers lend their curves, so another cycle on this face may crowd the same fragment differently. A molecule that may lie on top of the layer takes almost no room, so one that evaporates slowly can pile up past a layer. A metal complex's saddle is raised as its reactants are, and any other by the mean of its two sides. There are no hydrogen bonds between unlike species, so NH3 and H2O are hindered too much. In 5678 of our rev-vdW-DF2 calculations of a fragment or a saddle in a layer of another, made after this rule was chosen, the mean rise was 0.52 eV, and 0.80 eV by this rule, whose mean error was 0.50 eV (77% of the rises' mean size). 40% of those layers were of O, CO, Cl or F, and 75% on pure metals. A full layer can jam, since a step's products need their whole size in it, which can give a false lack of growth. Growth can be very sensitive to those sizes: making one residue 7% smaller cut one cycle's a hundredfold, and giving fragments that differ only in H their own sizes, in place of one, moved some onsets by over 200 K, in several functionals alike. The model also assumes that H crowds only H, that bare metal atoms crowd only each other, that a co-reactant's own O, N, halogen, Si, B, Al or Zn species crowd only each other (but for O beside a halide or oxide precursor), and that all the rest crowd each other. In DFT's layers those groups do crowd each other. The assumption stands in for a real layer's defects and for reactions on top of it, so the groups' amounts can add up to more than a real face holds. One further run has a single group. Where a layer was calculated in two cells, and its lone fragment binds more strongly in the wider one than in the narrower, that gain is left out, as is any smaller repulsion."}, "checks_against_measurements": ["This model missed our pass mark against published processes (70% of each outcome right, and temperatures within 50 K, better than guessing their median and 75% in order). So did an earlier version, whose cases guided its changes. It ran at its own doses, on flat faces, and is fitted to no case, but wasn't built blind to any. Growth counted, self-limited or not, at any temperature that the paper tried, unless one foreign solid stayed favoured. The figures are rev-vdW-DF2's. Its new cases are too few for a pass. Of 6 processes that grew the metal, it grew it in 3, but all of those are just old cases with one more dose. In 6 that grew an oxide or a nitride, it grew no metal, but nothing else either. For 7 precursors, its temperatures of decomposition were a mean 219 K from the published ones (42% of the absolute temperature; +162 K with its sign), or 120 K (23%; +40 K) if their carbon can become graphite, against 85 K for guessing their median. Many of the published ones are only upper bounds, and one is disputed. On the old cases, which are no test of the changes, it grew the metal in 19 of the 24 that did (RPBE in 4, and rev-vdW-DF2 in 2 if every adsorbate crowds every other), and wrongly in 3 of the 11 that didn't. It was off by 78 K (16%; +58 K) in 18 lowest reported temperatures of growth, against 47 K for guessing, and by 267 K (50%; +255 K) in 8 of decomposition, or 126 K (24%; +37 K) with graphite, against 86 K. Temperatures outside 50 to 650 °C count as those ends, and without graphite 9 of the 15 precursors didn't decompose below 650 °C. Most of the processes that grew the metal burn the ligands of Ru, Rh or Ir, and none confirms the model's growth from a chloride, or of a silicide or an aluminide.", "The model also missed our pass mark on published processes for Co, Cu, Ni, Pt, W and four nitrides, with no silicide or aluminide among them. They were listed beforehand, but the model was then changed after runs on closely related cycles, and a few weren't calculated. In rev-vdW-DF2 it grew the metal in 13 of 15 that did (7 if every adsorbate crowds every other, and 4 in RPBE), though two of those were only a Cu precursor's own decomposition. The count stayed at 13 until more of nitrogen's steps were added, which made it 14, but that came after these results had been seen, so the gain is no test. It grew the metal in just 2 of 12 more that had been set aside as poorer tests. It grew a conducting nitride in 2 of 10 that did, and only from 450 °C. Of 28 that gave an oxide, another nitride or nothing, it wrongly grew the conductor in 11 (4 with that crowding), and nothing in 14. With O₂ or O₃ as the only co-reactant, all 12 processes of Co, Cu, Ni and W really gave oxides, but it gave the metal in 7. It was off by a mean 122 K (23% of the absolute temperature; +89 K with its sign) in 11 lowest reported temperatures of growth, most of all on the nitrides, against 79 K for guessing their median. In 11 temperatures of decomposition, many only bounds and none on Cu or Ni, it was off by 264 K (51%; +264 K), or 135 K (26%; +84 K) with graphite, against 66 K. Those figures count as 650 °C the 2 that didn't grow below that, and the 7 that didn't decompose (1 with graphite).", "Against the tabulated enthalpies of 26 whole reactions of 12 precursors (halides, carbonyls and RuO₄), for each molecule of precursor, the mean absolute error was 1.57 eV (47% of the mean size) in rev-vdW-DF2, 1.59 (47%) in r²SCAN+rVV10, 1.94 (57%) in optB88-vdW and 1.76 (52%) in RPBE. Every one was too far uphill in every method, so the methods' spread doesn't show this error. VASP repeated three of them in all but RPBE, and was a further 0.05 to 0.36 eV uphill (2% to 13% of the error). In rev-vdW-DF2, 93 differences between them of over 0.3 eV (5.1 on average) were 15% off, and 95% had the right sign. So rev-vdW-DF2 missed our pass mark (0.5 eV and 15%). For 3 that burn two precursors' ligands, the mean absolute error was 5.53 eV (8.9% of the mean size) in rev-vdW-DF2, 4.46 (7.1%) in r²SCAN+rVV10, 5.67 (9.1%) in optB88-vdW and 4.88 (7.8%) in RPBE. So rev-vdW-DF2 missed our pass mark (the same).", "Against 15 barriers of small molecules on Ru, Rh, Ir and NiAl, derived from measurements (three are those of functionals that match molecular beams, one of them RPBE), the mean absolute error was 0.41 eV (46% of the mean size) in rev-vdW-DF2, 0.50 (55%) in r²SCAN+rVV10, 0.35 (39%) in optB88-vdW and 0.16 (18%) in RPBE. On average rev-vdW-DF2 put the 7 from the gas 0.56 eV (77%) too low, the 5 splittings on the surface 0.29 eV (31%) too low and the 3 recombinations 0.28 eV (22%) too high. In rev-vdW-DF2, 29 differences between them of over 0.2 eV (0.87 on average) were 58% off, and 86% had the right sign. So rev-vdW-DF2 missed our pass mark (0.2 eV and 25%, with differences under 50% off and 85% right in sign). RPBE met it. Trends between faces are barely tested. No measured case had a halogen, a precursor or a large ligand, or was on Mo or a silicide.", "Against 9 binding energies of H, O and small molecules on Ru, Rh and Ir, derived from measurements, the mean absolute error was 0.33 eV (29% of the mean size) in rev-vdW-DF2, 0.49 (43%) in r²SCAN+rVV10, 0.33 (29%) in optB88-vdW and 0.29 (25%) in RPBE. In rev-vdW-DF2, all of them were too strong. RPBE's error is mostly that of NH₃ and two alkanes, which it binds too weakly or not at all. In rev-vdW-DF2, 7 differences between them of over 0.2 eV (0.61 on average) were 25% off, and 100% had the right sign. So rev-vdW-DF2 missed our pass mark (0.2 eV and 25%, with differences under 50% off and 85% right in sign). Trends between faces are barely tested. No measured case had a halogen, a precursor or a large ligand, or was on Mo or a compound."], "this_network": {"fragments": 107, "steps": {"with a saddle": 140, "with no saddle on their lowest proposed path": 2, "with an estimated top": 2, "dropped, since a fragment of theirs falls apart by itself": 1}, "layers": 14}, "how_steps_are_given": "Each functional's list is the reaction energy and the barrier (electronic, in eV), and log10 of the rate constant per second at 200, 300 and 400 °C. All are for the bare face, and count from reactants that lie apart, so crowding changes them. A rate is the constant times each reactant's coverage, and a landing's is for one site at its dose's pressure. The bonds and the prefactor are rev-vdW-DF2's, and the prefactor goes with the electronic barrier at 300 °C. The lists of fastest steps rank only scissions, chosen transfers and desorption, and not additions or most other reverse steps, which may be faster.", "cycle": {"simulation": "rev-vdW-DF2's at 400 °C", "outcome": "no growth of RuAl, with solid C favoured", "route": "A closed route for one unit of film, which doesn't run at any useful rate. It's pieced together from the commonest steps in any of that simulation's cycles, with a preference for taking up a co-reactant and for ordinary by-products.", "net": {"reaction": "Ru(acac)2(CO)2(g) + Al(C2H5)3(g) → RuAl(s) + 3/2 CHCCCH(g) + 3 C2H4(g) + 6 CO(g) + 7 H2(g)", "electronic energy, and free energy at 200, 300 and 400 °C with each gas at 1 bar, in eV": {"rev-vdW-DF2": [16.78, 4.17, 1.99, -0.19], "r²SCAN+rVV10": [18.39, 5.79, 3.6, 1.42], "optB88-vdW": [16.52, 3.92, 1.74, -0.45], "RPBE": [14.42, 1.81, -0.37, -2.55]}, "agreement": "The functionals disagree on the sign at 300 °C, where they differ by up to 3.97 eV, or 206% of its mean size.", "by_other_methods": {"about": "Enthalpy at 298 K, partly from measurement. The gases and the solid's free atoms are in each method, in Gaussians, with rev-vdW-DF2's vibrations. The atoms condense by their elements' measured enthalpies of sublimation (CRC Handbook, 2000), and a compound forms from its elements in rev-vdW-DF2. It has no spin–orbit coupling, whose lowering of a heavy atom would put deposition further downhill. No rate or simulation uses it. Against the tabulated enthalpies of 12 reductions of gaseous halides and oxides by H₂, the mean absolute error was 0.46 eV (20% of the mean size) in ωB97M-V, 0.55 (23%) in ωB97M(2) and 0.35 (15%) in CCSD(T). So ωB97M-V missed our pass mark (0.5 eV and 15%). On the 26 reactions by which the slabs' methods were checked, the mean absolute error was 0.72 eV (21% of the mean size) in ωB97M-V, 0.85 (25%) in ωB97M(2) and 0.32 (9.4%) in CCSD(T). On the 3 that burn ligands, the mean absolute error was 1.68 eV (2.7% of the mean size) in ωB97M-V, 1.68 (2.7%) in ωB97M(2) and 0.32 (2.1%) in CCSD(T) (on the 1 that gave a value). No scored case had Rh or Ir.", "enthalpy_at_25_°C_eV": {"CCSD(T)": 12.55, "ωB97M-V": 13.18, "ωB97M(2)": 13.54}}}, "doses": [{"dose": "Ru(acac)2(CO)2", "sum": "1/9 Ru4Al13(s) + Ru(acac)2(CO)2(g) → 13/9 RuAl(s) + 3/2 CCCC* + 6 CO(g) + 7 H2(g)", "steps": [{"step": "Ru(acac)2(CO)2(g) → Ru(acac)2(CO)2*", "rev-vdW-DF2": [-3.11, 0.0, 3.6, 3.6, 3.6], "r²SCAN+rVV10": [-3.69, 0.0, 3.6, 3.6, 3.6], "optB88-vdW": [-3.01, 0.0, 3.6, 3.6, 3.6], "RPBE": [0.2, 0.2, -6.9, -6.7, -6.5]}, {"step": "Ru(acac)2(CO)2* → Ru(CH3C(O)CHC(CH2)O)(acac)(CO)2* + H*", "rev-vdW-DF2": [-1.2, 0.06, 13.0, 13.1, 13.1], "r²SCAN+rVV10": [-1.36, 0.06, 13.0, 13.1, 13.1], "optB88-vdW": [-1.04, 0.09, 12.7, 12.8, 12.9], "RPBE": [-0.33, 0.11, 12.5, 12.6, 12.7], "bonds_at_the_saddle": "C–H 1.45 Å", "log10_prefactor": 13.6}, {"step": "Ru(CH3C(O)CHC(CH2)O)(acac)(CO)2* → Ru(acac)(CO)2* + CH3C(O)CHC(CH2)O*", "rev-vdW-DF2": [-0.6, 0.62, 8.2, 9.3, 10.2], "r²SCAN+rVV10": [-0.4, 0.71, 7.1, 8.5, 9.4], "optB88-vdW": [-0.58, 0.51, 9.3, 10.3, 11.0], "RPBE": [-1.09, 0.0, 13.0, 13.1, 13.1], "bonds_at_the_saddle": "Ru–O 2.67 Å", "log10_prefactor": 14.7}, {"step": "Ru(acac)(CO)2* → Ru(acac)(CO)* + CO*", "rev-vdW-DF2": [-0.36, 0.54, 6.6, 7.5, 8.2], "r²SCAN+rVV10": [-0.49, 0.24, 9.7, 10.1, 10.4], "optB88-vdW": [-0.29, 0.59, 6.1, 7.1, 7.8], "RPBE": [-0.17, 0.91, 2.6, 4.3, 5.4], "bonds_at_the_saddle": "Ru–O 2.69 Å", "log10_prefactor": 12.3}, {"step": "Ru(acac)(CO)* → Ru(acac)* + CO*", "rev-vdW-DF2": [-0.03, 0.52, 7.8, 8.9, 9.6], "r²SCAN+rVV10": [0.06, 0.59, 7.1, 8.2, 9.1], "optB88-vdW": [-0.08, 0.5, 8.0, 9.0, 9.7], "RPBE": [-0.27, 0.4, 9.1, 9.9, 10.5], "bonds_at_the_saddle": "Ru–C 2.95 Å", "log10_prefactor": 13.4}, {"step": "Ru(acac)* → Ru(CH3C(O)CHC(CH2)O)* + H*", "rev-vdW-DF2": [-0.5, 0.27, 11.1, 11.3, 11.5], "r²SCAN+rVV10": [-0.69, 0.17, 12.1, 12.1, 12.2], "optB88-vdW": [0.36, 10.1, 10.5, 10.8], "RPBE": [-0.29, 0.46, 9.0, 9.6, 10.0], "bonds_at_the_saddle": "C–H 1.44 Å", "log10_prefactor": 13.6}, {"step": "Ru(CH3C(O)CHC(CH2)O)* → Ru* + CH3C(O)CHC(CH2)O*", "rev-vdW-DF2": [0.28, 0.7, 5.6, 6.9, 7.9], "r²SCAN+rVV10": [0.7, 5.5, 6.9, 7.8], "optB88-vdW": [0.21, 0.61, 6.5, 7.7, 8.5], "RPBE": [0.36, 0.79, 4.6, 6.1, 7.2], "bonds_at_the_saddle": "Ru–O 2.33 Å", "log10_prefactor": 13.1}, {"step": "CH3C(O)CHC(CH2)O* → CH2C(O)CHC(CH2)O* + H*", "times": "2", "rev-vdW-DF2": [-0.16, 0.41, 9.8, 10.3, 10.7], "r²SCAN+rVV10": [-0.25, 0.29, 11.1, 11.4, 11.6], "optB88-vdW": [-0.07, 0.53, 8.6, 9.3, 9.8], "RPBE": [0.04, 0.47, 9.2, 9.8, 10.2], "bonds_at_the_saddle": "C–H 1.42 Å", "log10_prefactor": 13.9}, {"step": "CH2C(O)CHC(CH2)O* → CH2C(O)CHC(CH)O* + H*", "times": "2", "rev-vdW-DF2": [-0.18, 0.29, 11.3, 11.6, 11.8], "r²SCAN+rVV10": [-0.35, 0.21, 12.2, 12.4, 12.5], "optB88-vdW": [-0.13, 0.35, 10.6, 11.1, 11.4], "RPBE": [-0.26, 0.22, 12.1, 12.3, 12.4], "bonds_at_the_saddle": "C–H 1.61 Å", "log10_prefactor": 14.2}, {"step": "CH2C(O)CHC(CH)O* → CH2CCHC(CH)O* + O*", "times": "2", "rev-vdW-DF2": [-0.4, 0.85, 4.6, 6.1, 7.1], "r²SCAN+rVV10": [-0.44, 0.8, 5.2, 6.5, 7.5], "optB88-vdW": [-0.42, 0.88, 4.3, 5.8, 6.9], "RPBE": [-0.23, 0.94, 3.6, 5.2, 6.4], "bonds_at_the_saddle": "C–O 1.91 Å", "log10_prefactor": 13.5}, {"step": "CH2CCHC(CH)O* → CH2CCHCO* + CH*", "times": "2", "rev-vdW-DF2": [-0.32, 0.49, 8.3, 9.2, 9.8], "r²SCAN+rVV10": [-0.53, 0.4, 9.3, 10.0, 10.5], "optB88-vdW": [-0.2, 0.56, 7.6, 8.6, 9.3], "RPBE": [-0.36, 0.5, 8.3, 9.1, 9.8], "bonds_at_the_saddle": "C–C 1.99 Å", "log10_prefactor": 13.5}, {"step": "CH2CCHCO* → CHCCHCO* + H*", "times": "2", "rev-vdW-DF2": [-0.62, 0.08, 13.0, 13.0, 13.1], "r²SCAN+rVV10": [-0.71, 0.07, 13.0, 13.1, 13.1], "optB88-vdW": [-0.58, 0.12, 12.5, 12.6, 12.7], "RPBE": [-0.58, 0.1, 12.7, 12.8, 12.9], "bonds_at_the_saddle": "C–H 1.47 Å", "log10_prefactor": 13.7}, {"step": "CHCCHCO* → CHCCH* + CO*", "times": "2", "rev-vdW-DF2": [-0.19, 0.71, 6.3, 7.6, 8.5], "r²SCAN+rVV10": [-0.2, 0.75, 5.9, 7.3, 8.2], "optB88-vdW": [-0.2, 0.71, 6.3, 7.6, 8.5], "RPBE": [-0.5, 0.47, 8.9, 9.7, 10.3], "bonds_at_the_saddle": "C–C 1.81 Å", "log10_prefactor": 13.9}, {"step": "CHCCH* → CHCC* + H*", "times": "2", "rev-vdW-DF2": [-0.28, 0.6, 8.1, 9.0, 9.7], "r²SCAN+rVV10": [-0.42, 0.56, 8.5, 9.4, 10.0], "optB88-vdW": [-0.26, 0.63, 7.8, 8.8, 9.5], "RPBE": [-0.22, 0.66, 7.4, 8.5, 9.3], "bonds_at_the_saddle": "C–H 1.53 Å", "log10_prefactor": 14.3}, {"step": "CHCC* → CCC* + H*", "times": "2", "rev-vdW-DF2": [0.17, 0.91, 4.9, 6.4, 7.4], "r²SCAN+rVV10": [0.06, 0.89, 5.1, 6.6, 7.6], "optB88-vdW": [0.23, 0.98, 4.1, 5.7, 6.9], "RPBE": [0.24, 0.98, 4.1, 5.8, 6.9], "bonds_at_the_saddle": "C–H 1.55 Å", "log10_prefactor": 14.4}, {"step": "1/9 Ru4Al13(s) → 4/9 RuAl(s) + Al*", "reaction_energy_eV": {"rev-vdW-DF2": -0.48, "r²SCAN+rVV10": -0.43, "optB88-vdW": -0.5, "RPBE": -0.24}}, {"step": "CCC* → C2* + C*", "times": "1/2", "rev-vdW-DF2": [-0.3, 1.0, 2.8, 4.6, 5.9], "r²SCAN+rVV10": [-0.37, 1.02, 2.6, 4.4, 5.7], "optB88-vdW": [-0.32, 1.0, 2.7, 4.6, 5.9], "RPBE": [-0.2, 1.02, 2.6, 4.4, 5.7], "bonds_at_the_saddle": "C–C 1.98 Å", "log10_prefactor": 13.4}, {"step": "C2* → 2 C*", "times": "1/2", "rev-vdW-DF2": [-0.73, 1.11, 1.5, 3.5, 4.9], "r²SCAN+rVV10": [-0.88, 1.13, 1.3, 3.4, 4.8], "optB88-vdW": [-0.63, 1.2, 0.5, 2.7, 4.2], "RPBE": [-0.8, 1.32, -0.7, 1.7, 3.4], "bonds_at_the_saddle": "C–C 1.94 Å", "log10_prefactor": 13.3}, {"step": "CH* → C* + H*", "times": "2", "rev-vdW-DF2": [-0.02, 0.95, 4.3, 5.9, 7.0], "r²SCAN+rVV10": [-0.11, 0.96, 4.2, 5.8, 6.9], "optB88-vdW": [0.02, 1.0, 3.8, 5.5, 6.6], "RPBE": [0.03, 1.01, 3.7, 5.4, 6.6], "bonds_at_the_saddle": "C–H 1.61 Å", "log10_prefactor": 14.3}, {"step": "CCC* + C* → CCCC*", "times": "3/2", "rev-vdW-DF2": [0.07, 1.35, -1.5, 1.0, 2.8], "r²SCAN+rVV10": [0.18, 1.47, -2.8, 0.0, 1.9], "optB88-vdW": [0.06, 1.36, -1.6, 0.9, 2.7], "RPBE": [0.12, 1.35, -1.5, 1.0, 2.8], "bonds_at_the_saddle": "C–C 1.96 Å", "log10_prefactor": 12.9}, {"step": "C* + O* → CO*", "times": "2", "rev-vdW-DF2": [0.01, 1.74, -5.5, -2.3, 0.0], "r²SCAN+rVV10": [0.24, 1.99, -8.2, -4.5, -1.9], "optB88-vdW": [-0.01, 1.74, -5.5, -2.3, 0.0], "RPBE": [-0.45, 1.68, -4.8, -1.7, 0.5], "bonds_at_the_saddle": "C–O 1.71 Å", "log10_prefactor": 13.0}, {"step": "CO* → CO(g)", "times": "6", "rev-vdW-DF2": [2.26, 2.26, -7.7, -3.7, -0.9], "r²SCAN+rVV10": [2.42, 2.42, -9.4, -5.1, -2.1], "optB88-vdW": [2.2, 2.2, -7.1, -3.2, -0.5], "RPBE": [1.9, 1.9, -3.9, -0.5, 1.8], "log10_prefactor": 16.2}, {"step": "2 H* → H2*", "times": "7", "rev-vdW-DF2": [0.52, 0.54, 7.8, 8.9, 9.7], "r²SCAN+rVV10": [0.66, 0.67, 6.3, 7.7, 8.7], "optB88-vdW": [0.5, 0.53, 8.0, 9.1, 9.9], "RPBE": [0.49, 0.51, 8.1, 9.2, 10.0], "bonds_at_the_saddle": "H–H 1.18 Å", "log10_prefactor": 13.7}, {"step": "H2* → H2(g)", "times": "7", "rev-vdW-DF2": [0.78, 0.78, 6.4, 7.8, 8.7], "r²SCAN+rVV10": [0.94, 0.94, 4.7, 6.4, 7.5], "optB88-vdW": [0.69, 0.69, 7.4, 8.6, 9.4], "RPBE": [0.56, 0.56, 8.7, 9.7, 10.4], "log10_prefactor": 14.7}, {"step": "Ru* → Ru(s)", "reaction_energy_eV": {"rev-vdW-DF2": -1.53, "r²SCAN+rVV10": -1.58, "optB88-vdW": -1.46, "RPBE": -1.42}}, {"step": "Ru(s) + Al* → RuAl(s)", "reaction_energy_eV": {"rev-vdW-DF2": -0.38, "r²SCAN+rVV10": -0.54, "optB88-vdW": -0.37, "RPBE": -0.63}}]}, {"dose": "Al(C2H5)3", "sum": "4/9 RuAl(s) + Al(C2H5)3(g) + 3/2 CCCC* → 1/9 Ru4Al13(s) + 3/2 CHCCCH(g) + 3 C2H4(g)", "steps": [{"step": "Al(C2H5)3(g) → Al(C2H5)3*", "rev-vdW-DF2": [-2.38, 0.0, 4.9, 4.8, 4.8], "r²SCAN+rVV10": [-2.76, 0.0, 4.9, 4.8, 4.8], "optB88-vdW": [-2.31, 0.0, 4.9, 4.8, 4.8], "RPBE": [-0.56, 0.0, 4.1, 3.1, 2.5]}, {"step": "Al(C2H5)3* → Al(C2H5)2* + C2H5*", "rev-vdW-DF2": [-0.31, 9.7, 10.3, 10.8], "r²SCAN+rVV10": [-0.38, 9.7, 10.4, 10.8], "optB88-vdW": [-0.17, 0.41, 9.0, 9.8, 10.3], "RPBE": [-0.45, 0.31, 10.0, 10.6, 11.0], "bonds_at_the_saddle": "Al–C 3.20 Å", "log10_prefactor": 13.3}, {"step": "Al(C2H5)2* → Al(C2H5)* + C2H5*", "rev-vdW-DF2": [-0.35, 0.0, 12.4, 12.4, 12.4], "r²SCAN+rVV10": [-0.44, 0.02, 12.2, 12.2, 12.2], "optB88-vdW": [-0.21, 0.01, 12.3, 12.3, 12.3], "RPBE": [-0.24, 0.03, 12.0, 12.1, 12.1], "bonds_at_the_saddle": "Al–C 2.37 Å", "log10_prefactor": 12.4}, {"step": "Al(C2H5)* → Al* + C2H5*", "rev-vdW-DF2": [0.12, 0.83, 3.6, 5.1, 6.1], "r²SCAN+rVV10": [0.06, 0.91, 2.7, 4.3, 5.5], "optB88-vdW": [0.29, 0.9, 2.9, 4.5, 5.6], "RPBE": [0.71, 1.23, -0.7, 1.5, 3.1], "bonds_at_the_saddle": "Al–C 2.47 Å", "log10_prefactor": 12.4}, {"step": "C2H5* → C2H4* + H*", "times": "3", "rev-vdW-DF2": [-0.46, 0.1, 12.8, 12.9, 12.9], "r²SCAN+rVV10": [-0.48, 0.11, 12.7, 12.8, 12.9], "optB88-vdW": [-0.45, 0.13, 12.5, 12.6, 12.7], "RPBE": [-0.42, 0.11, 12.6, 12.7, 12.8], "bonds_at_the_saddle": "C–H 1.51 Å", "log10_prefactor": 13.8}, {"step": "CCCC* + H* → CHCCC*", "times": "3/2", "rev-vdW-DF2": [0.07, 0.71, 5.9, 7.2, 8.1], "r²SCAN+rVV10": [0.16, 0.81, 4.8, 6.3, 7.4], "optB88-vdW": [0.04, 0.72, 5.8, 7.1, 8.0], "RPBE": [0.01, 0.7, 6.0, 7.3, 8.2], "bonds_at_the_saddle": "C–H 1.56 Å", "log10_prefactor": 13.4}, {"step": "CHCCC* + H* → CHCCCH*", "times": "3/2", "rev-vdW-DF2": [-0.15, 0.72, 5.5, 6.9, 7.8], "r²SCAN+rVV10": [0.03, 0.88, 3.7, 5.4, 6.6], "optB88-vdW": [-0.19, 0.75, 5.2, 6.6, 7.6], "RPBE": [-0.26, 0.66, 6.1, 7.3, 8.2], "bonds_at_the_saddle": "C–H 1.52 Å", "log10_prefactor": 13.2}, {"step": "CHCCCH* → CHCCCH(g)", "times": "3/2", "rev-vdW-DF2": [4.14, 4.14, -25.5, -17.8, -12.5], "r²SCAN+rVV10": [4.59, 4.59, -30.3, -21.8, -15.8], "optB88-vdW": [3.83, 3.83, -22.2, -15.1, -10.1], "RPBE": [2.97, 2.97, -13.1, -7.6, -3.7], "log10_prefactor": 18.6}, {"step": "C2H4* → C2H4(g)", "times": "3", "rev-vdW-DF2": [1.37, 1.37, 2.3, 4.8, 6.5], "r²SCAN+rVV10": [1.56, 1.56, 0.3, 3.1, 5.1], "optB88-vdW": [1.26, 1.26, 3.5, 5.8, 7.3], "RPBE": [0.63, 0.63, 10.2, 11.3, 12.0], "log10_prefactor": 16.8}, {"step": "4/9 RuAl(s) + Al* → 1/9 Ru4Al13(s)", "reaction_energy_eV": {"rev-vdW-DF2": 0.48, "r²SCAN+rVV10": 0.43, "optB88-vdW": 0.5, "RPBE": 0.24}}]}]}, "competing_reactions": {"fastest_steps_of_each_reactant_and_ligand": {"Ru(acac)2(CO)2*": [{"step": "Ru(acac)2(CO)2* → Ru(CH3C(O)CHC(CH2)O)(acac)(CO)2* + H*", "values": "as above"}, {"step": "Ru(acac)2(CO)2* → Ru(acac)2(CO)* + CO*", "rev-vdW-DF2": [-1.42, 0.45, 8.2, 9.2, 9.9], "r²SCAN+rVV10": [-1.41, 0.51, 7.6, 8.7, 9.5], "optB88-vdW": [-1.36, 0.38, 9.0, 9.9, 10.5], "RPBE": [-1.05, 0.1, 11.9, 12.3, 12.5], "bonds_at_the_saddle": "Ru–C 2.77 Å", "log10_prefactor": 13.2}, {"step": "Ru(acac)2(CO)2* → Ru(acac)(CO)2* + acac*", "note": "Its top is the highest of several saddles.", "rev-vdW-DF2": [-1.62, 0.67, 6.0, 7.3, 8.2], "r²SCAN+rVV10": [-1.44, 0.8, 4.6, 6.2, 7.2], "optB88-vdW": [-1.52, 0.73, 5.3, 6.7, 7.7], "RPBE": [-1.4, 0.59, 6.9, 8.0, 8.8], "bonds_at_the_saddle": "Ru–O 2.59 Å", "log10_prefactor": 13.2}, {"step": "Ru(acac)2(CO)2* → Ru(acac)2(CO)2(g)", "rev-vdW-DF2": [3.11, 3.11, -11.7, -5.8, -1.6], "r²SCAN+rVV10": [3.69, 3.69, -17.9, -10.9, -6.0], "optB88-vdW": [3.01, 3.01, -10.6, -4.9, -0.9], "RPBE": [-0.2, 0.0, 13.0, 13.1, 13.1], "log10_prefactor": 21.6}], "Al(C2H5)3*": [{"step": "Al(C2H5)3* → Al(C2H5)2* + C2H5*", "values": "as above"}, {"step": "Al(C2H5)3* → Al(C2H5)3(g)", "rev-vdW-DF2": [2.38, 2.38, -5.6, -1.2, 1.9], "r²SCAN+rVV10": [2.76, 2.76, -9.7, -4.6, -1.0], "optB88-vdW": [2.31, 2.31, -4.9, -0.6, 2.4], "RPBE": [0.56, 0.56, 13.0, 13.1, 13.1], "log10_prefactor": 19.7}], "acac*": [{"step": "acac* → CH3C(O)CHC(CH2)O* + H*", "rev-vdW-DF2": [-0.18, 0.48, 8.9, 9.6, 10.1], "r²SCAN+rVV10": [-0.32, 0.3, 10.8, 11.2, 11.4], "optB88-vdW": [-0.11, 0.57, 7.9, 8.8, 9.4], "RPBE": [-0.02, 0.64, 7.1, 8.1, 8.8], "bonds_at_the_saddle": "C–H 1.52 Å", "log10_prefactor": 13.8}, {"step": "acac* → CH3CCHC(CH3)O* + O*", "rev-vdW-DF2": [-0.51, 0.51, 8.3, 9.1, 9.8], "r²SCAN+rVV10": [-0.71, 0.58, 7.5, 8.5, 9.2], "optB88-vdW": [-0.53, 0.45, 8.9, 9.6, 10.2], "RPBE": [-0.45, 0.55, 7.8, 8.8, 9.5], "bonds_at_the_saddle": "C–O 1.94 Å", "log10_prefactor": 13.6}, {"step": "acac* → CH3C(CH)O* + CH3CO*", "rev-vdW-DF2": [-0.35, 0.74, 6.1, 7.4, 8.3], "r²SCAN+rVV10": [-0.51, 0.77, 5.7, 7.1, 8.1], "optB88-vdW": [-0.3, 0.77, 5.8, 7.1, 8.1], "RPBE": [-0.47, 0.64, 7.1, 8.3, 9.1], "bonds_at_the_saddle": "C–C 1.81 Å", "log10_prefactor": 13.9}], "CO*": [{"step": "CO* → C* + O*", "rev-vdW-DF2": [-0.01, 1.72, -5.9, -2.8, -0.6], "r²SCAN+rVV10": [-0.24, 1.76, -6.2, -3.1, -0.8], "optB88-vdW": [0.01, 1.74, -6.1, -3.0, -0.8], "RPBE": [0.45, 2.13, -10.2, -6.3, -3.6], "bonds_at_the_saddle": "C–O 1.71 Å", "log10_prefactor": 12.4}, {"step": "CO* → CO(g)", "values": "as above"}], "C2H5*": [{"step": "C2H5* → C2H4* + H*", "values": "as above"}, {"step": "C2H5* → CH3CH* + H*", "rev-vdW-DF2": [-0.31, 0.21, 11.8, 12.0, 12.2], "r²SCAN+rVV10": [-0.4, 0.21, 11.8, 12.0, 12.2], "optB88-vdW": [-0.27, 0.25, 11.4, 11.7, 11.9], "RPBE": [-0.25, 0.25, 11.3, 11.6, 11.8], "bonds_at_the_saddle": "C–H 1.57 Å", "log10_prefactor": 13.8}, {"step": "C2H5* → CH2* + CH3*", "rev-vdW-DF2": [0.11, 1.11, 2.1, 4.2, 5.6], "r²SCAN+rVV10": [0.05, 1.22, 1.0, 3.2, 4.8], "optB88-vdW": [0.12, 1.07, 2.5, 4.5, 5.9], "RPBE": [0.18, 1.11, 2.2, 4.2, 5.6], "bonds_at_the_saddle": "C–C 2.05 Å", "log10_prefactor": 13.9}]}, "the_precursor_alone": {"about": "One dose and purge of the precursor on the clean face at 400 °C, in rev-vdW-DF2's simulation.", "gases_given_off_less_taken_up_per_nm2": {"H2(g)": 15, "CO(g)": 13, "Ru(acac)2(CO)2(g)": -2.2, "CO2(g)": 0.11}, "left_on_each_nm2": {"CCCC*": 2.9, "C*": 1.2, "Al*": 0.15, "CCC*": 0.11}, "one_of_its_routes": "Ru(acac)2(CO)2(g) → Ru(s) + 3/2 CCCC* + 6 CO(g) + 7 H2(g)", "steps": [{"step": "Ru(acac)2(CO)2(g) → Ru(acac)2(CO)2*", "values": "as above"}, {"step": "Ru(acac)2(CO)2* → Ru(CH3C(O)CHC(CH2)O)(acac)(CO)2* + H*", "values": "as above"}, {"step": "Ru(CH3C(O)CHC(CH2)O)(acac)(CO)2* → Ru(acac)(CO)2* + CH3C(O)CHC(CH2)O*", "values": "as above"}, {"step": "Ru(acac)(CO)2* → Ru(acac)(CO)* + CO*", "values": "as above"}, {"step": "Ru(acac)(CO)* → Ru(acac)* + CO*", "values": "as above"}, {"step": "Ru(acac)* → Ru(CH3C(O)CHC(CH2)O)* + H*", "values": "as above"}, {"step": "Ru(CH3C(O)CHC(CH2)O)* → Ru* + CH3C(O)CHC(CH2)O*", "values": "as above"}, {"step": "CH3C(O)CHC(CH2)O* → CH2C(O)CHC(CH2)O* + H*", "times": "2", "values": "as above"}, {"step": "CH2C(O)CHC(CH2)O* → CH2C(O)CHC(CH)O* + H*", "times": "2", "values": "as above"}, {"step": "CH2C(O)CHC(CH)O* → CH2CCHC(CH)O* + O*", "times": "2", "values": "as above"}, {"step": "CH2CCHC(CH)O* → CH2CCHCO* + CH*", "times": "2", "values": "as above"}, {"step": "CH2CCHCO* → CHCCHCO* + H*", "times": "2", "values": "as above"}, {"step": "CHCCHCO* → CHCCH* + CO*", "times": "2", "values": "as above"}, {"step": "CHCCH* → CHCC* + H*", "times": "2", "values": "as above"}, {"step": "CHCC* → CCC* + H*", "times": "2", "values": "as above"}, {"step": "CCC* → C2* + C*", "times": "1/2", "values": "as above"}, {"step": "C2* → 2 C*", "times": "1/2", "values": "as above"}, {"step": "CH* → C* + H*", "times": "2", "values": "as above"}, {"step": "CCC* + C* → CCCC*", "times": "3/2", "values": "as above"}, {"step": "C* + O* → CO*", "times": "2", "values": "as above"}, {"step": "CO* → CO(g)", "times": "6", "values": "as above"}, {"step": "2 H* → H2*, with no saddle by assumption", "times": "7", "note": "Many starts of H2* fell apart as they relaxed on the learned potential PET-MAD, so the simulation lets it split and rejoin with no saddle, beside any path that has one. DFT didn't test that.", "reaction_energy_eV": {"rev-vdW-DF2": 0.52, "r²SCAN+rVV10": 0.66, "optB88-vdW": 0.5, "RPBE": 0.49}}, {"step": "H2* → H2(g)", "times": "7", "values": "as above"}, {"step": "Ru* → Ru(s)", "values": "as above"}]}, "by_thermodynamics": {"about": "Each reactant's most favourable overall reaction by itself or with the film, whatever its rate, among the calculated solids and this network's gases, by rev-vdW-DF2's free energy at 300 °C.", "Ru(acac)2(CO)2": {"reaction": "4 RuAl(s) + Ru(acac)2(CO)2(g) → 2 Al2O3(s) + 5 Ru(s) + 17/2 C(s) + 7/2 CH4(g)", "electronic energy, and free energy at 200, 300 and 400 °C with each gas at 1 bar, in eV": {"rev-vdW-DF2": [-18.55, -19.09, -19.15, -19.19], "r²SCAN+rVV10": [-19.54, -20.08, -20.14, -20.18], "optB88-vdW": [-19.44, -19.98, -20.04, -20.08], "RPBE": [-13.99, -14.53, -14.59, -14.63]}, "agreement": "The functionals agree on the sign at 300 °C, where they differ by up to 5.55 eV, or 30% of its mean size."}, "Al(C2H5)3": {"reaction": "2 RuAl(s) + Al(C2H5)3(g) → Ru2Al3(s) + 9/4 C(s) + 15/4 CH4(g)", "electronic energy, and free energy at 200, 300 and 400 °C with each gas at 1 bar, in eV": {"rev-vdW-DF2": [-3.03, -4.48, -4.75, -5.01], "r²SCAN+rVV10": [-3.25, -4.7, -4.97, -5.23], "optB88-vdW": [-2.88, -4.33, -4.6, -4.86], "RPBE": [-2.92, -4.37, -4.64, -4.9]}, "agreement": "The functionals agree on the sign at 300 °C, where they differ by up to 0.37 eV, or 8% of its mean size."}}, "decomposition_in_the_gas": {"method": "Single points in Gaussian bases in our DFT code, on PBE0-D3(BJ) structures, for the single steps that a search with the learned potential OrbMol-v2 found likeliest. Saddles have transition-state theory's rates, and bonds that break without one a ceiling, from rejoining at every collision. The rates are for 10 Pa of the vapour in 100 Pa of N2, and are forward ones alone, so less is lost where the products rejoin. Surfaces, chains and routes of several steps aren't counted, and can be far faster. Against 5 measured rates of silanes' and aluminium alkyls' eliminations at high pressure, the rates were off by a mean factor of 18.1 in ωB97M-V, 19.8 in PBE0-D3(BJ) and 86.0 in r²SCAN-D4. As free-energy barriers, in ωB97M-V, 8 differences between them of over 0.2 eV (0.68 on average) were 29% off, and 100% had the right sign. So ωB97M-V missed our pass mark (tenfold, with differences under 50% off and 85% right in sign). No transition metal's rate was checked, nor the slowing at low pressure. These rates aren't in the simulation.", "Ru(acac)2(CO)2": {"fastest_at_400_°C": "Ru(acac)2(CO)2 → Ru(acac)2(CO) + CO", "log10 of a ceiling on the calculated channels' forward rate per second at 200, 300 and 400 °C": {"ωB97M-V": [0.8, 3.8, 5.8], "PBE0-D3(BJ)": [-1.2, 2.2, 4.5], "r²SCAN-D4": [-3.8, 0.0, 2.6], "ωB97M(2)": [-1.1, 2.2, 4.6], "CCSD(T)": [-0.4, 2.8, 5.1]}}, "Al(C2H5)3": {"fastest_at_400_°C": "Al(C2H5)3 → AlH(C2H5)2 + C2H4", "log10 of the calculated channels' forward rate per second at 200, 300 and 400 °C": {"ωB97M-V": [-1.5, 1.0, 2.8], "PBE0-D3(BJ)": [-0.8, 1.6, 3.3], "r²SCAN-D4": [0.5, 2.6, 4.2], "ωB97M(2)": [-2.0, 0.6, 2.4], "CCSD(T)": [-1.8, 0.8, 2.6]}}}}, "simulated_growth": {"about": "Simulated every 25 °C. Growth is the metal's atoms a nm² in the last cycle, and counts from 0.15. It's unlimited, as in chemical vapour deposition, if it's over 30 or if a dose of the precursor by itself still deposits over a quarter as much after 200 to 1,900 s of it, on the shared steps, which lack any traps or routes that this cycle's add. That deposit may then still be changing, by tenfold or more. What one reactant deposits otherwise is named at about that share, and etching is a net loss of the metal. Such rates assume an endless supply of gas. Self-limited growth needn't be saturated, since the cycle may clear the residues that stop a reactant by itself. A window is where growth is self-limited, the metal's share of the deposit is within 9 at.% of the film's, the precursor doesn't go on depositing with its residues, and no foreign solid is named. One is named only if it's favoured at the end of every dose (in unlimited growth, of the precursor's), among the elements and the incomplete set of compounds, nearly all binary, that were calculated. The face also has to hold over one atom a nm² of each of its foreign elements, even if only in whole ligands, so a solid may be favoured within a window too. Of several, the one that gains most for each of its atoms is named, though another may be more stable. All four functionals put every checked deposition from a halide, a carbonyl or RuO4 too far uphill, by about half of its enthalpy's mean size, so a lack of growth, or etching, may be false even where they agree.", "doubt": "The precursor's carbon has no sink in the model's main runs, so any that stays shuts the face, and limits the growth by assumption. A lack of deposition by the precursor alone, or a window's upper end, is therefore no sign that it's stable. In the other limit, if its carbon can also become graphite with no barrier, which may be too easy, the precursor alone first goes on depositing at 450 °C in rev-vdW-DF2. Only bare C atoms and chains become graphite, so any other fragments can jam the face, and delay that by over 100 K.", "rev-vdW-DF2": {"outcomes": {"50 to 225 °C": "no growth of RuAl, with solid Al2O3 favoured", "250 to 300 °C": "no growth of RuAl, with solid Al2O3 favoured; the co-reactant by itself, from the clean face, goes on depositing its own metal", "325 °C": "no growth of RuAl, with solid Al2O3 favoured", "350 to 475 °C": "no growth of RuAl, with solid C favoured", "500 to 525 °C": "no growth of RuAl, with solid C favoured; the co-reactant by itself, from the clean face, goes on depositing its own metal", "550 to 650 °C": "the cycles deposit an excess of the co-reactant's metal, with solid C favoured; the co-reactant by itself, from the clean face, goes on depositing its own metal"}, "°C": [100, 150, 200, 250, 300, 350, 400], "Ru in a cycle": [0, 0, 0, 0, 0, 0, 0], "Al in a cycle": [0, 0, 0.04, 0.12, 0.03, 0.0071, 0.017], "Ru from the precursor alone, with no sink for its carbon": [0, 0, 0.0056, 0, 0.0059, 0.012, 0], "Ru from the precursor alone, if its residues can form solids, and its carbon graphite, with no barrier": [0, 0, 0.018, 0, 0, 0, 0], "atoms from Al(C2H5)3 alone, in one dose after a long exposure of the clean face": [0.0086, 0, 0.026, 0.21, 0.17, 0.067, 0.028], "still_changing_in_the_last_cycle": "125, 175 to 225, 275 and 325 °C", "C left in broken ligands by its first dose": [10, 8.5, 7.5, 7.8, 12, 10, 13], "at_400_°C_where_the_cycles_give_no_growth": {"left_on_each_nm2": {"Al*": 14, "Al(C2H5)*": 4.6, "CCCC*": 4.0, "CCC*": 0.32}}}, "r²SCAN+rVV10": {"outcomes": {"50 to 250 °C": "no growth of RuAl, with solid Al2O3 favoured", "275 to 350 °C": "no growth of RuAl, with solid Al2O3 favoured; the co-reactant by itself, from the clean face, goes on depositing its own metal", "375 °C": "no growth of RuAl, with solid Al2O3 favoured", "400 to 475 °C": "no growth of RuAl, with solid C favoured", "500 to 525 °C": "no growth of RuAl, with solid C favoured; the co-reactant by itself, from the clean face, goes on depositing its own metal", "550 to 650 °C": "the cycles deposit an excess of the co-reactant's metal, with solid C favoured; the co-reactant by itself, from the clean face, goes on depositing its own metal"}, "°C": [100, 150, 200, 250, 300, 350, 400], "Ru in a cycle": [0, 0, 0, 0, 0, 0, 0], "Al in a cycle": [0.015, 0.074, 0, 0.051, 0.041, 0.03, 0.33], "Ru from the precursor alone, with no sink for its carbon": [0, 0, 0, 0, 0, 0, 0], "Ru from the precursor alone, if its residues can form solids, and its carbon graphite, with no barrier": [0, 0, 0, 0.018, 0, 0, 0], "atoms from Al(C2H5)3 alone, in one dose after a long exposure of the clean face": [0, 0, 0.023, 0.084, 0.21, 0.16, 0.099], "still_changing_in_the_last_cycle": "75 to 125, 175, 300 to 325, 400 and 475 °C", "C left in broken ligands by its first dose": [11, 9.8, 7.7, 7.1, 9.8, 12, 11], "at_400_°C_where_the_cycles_give_no_growth": {"left_on_each_nm2": {"Al*": 14, "Al(C2H5)*": 4.6, "CCCC*": 2.7, "CCC*": 1.7}}}, "optB88-vdW": {"outcomes": {"50 to 225 °C": "no growth of RuAl, with solid Al2O3 favoured", "250 to 325 °C": "no growth of RuAl, with solid Al2O3 favoured; the co-reactant by itself, from the clean face, goes on depositing its own metal", "350 to 475 °C": "no growth of RuAl, with solid C favoured", "500 to 550 °C": "no growth of RuAl, with solid C favoured; the co-reactant by itself, from the clean face, goes on depositing its own metal", "575 to 650 °C": "the cycles deposit an excess of the co-reactant's metal, with solid C favoured; the co-reactant by itself, from the clean face, goes on depositing its own metal"}, "°C": [100, 150, 200, 250, 300, 350, 400], "Ru in a cycle": [0, 0, 0, 0, 0, 0, 0], "Al in a cycle": [0.008, 0.063, 0.028, 0.14, 0.04, 0.02, 0.0091], "Ru from the precursor alone, with no sink for its carbon": [0, 0, 0, 0, 0, 0, 0], "Ru from the precursor alone, if its residues can form solids, and its carbon graphite, with no barrier": [0, 0, 0.018, 0, 0, 0, 0], "atoms from Al(C2H5)3 alone, in one dose after a long exposure of the clean face": [0, 0.0065, 0.044, 0.31, 0.33, 0.087, 0.02], "still_changing_in_the_last_cycle": "100 to 150 °C", "C left in broken ligands by its first dose": [9.7, 8.3, 8.0, 9.1, 12, 10, 12], "at_400_°C_where_the_cycles_give_no_growth": {"left_on_each_nm2": {"Al*": 14, "Al(C2H5)*": 4.4, "CCCC*": 4.0, "CCC*": 0.32}}}, "RPBE": {"outcomes": {"50 °C": "no growth of RuAl", "75 to 625 °C": "no growth of RuAl, with solid C favoured", "650 °C": "no growth of RuAl, with solid C favoured; the co-reactant by itself, from the clean face, goes on depositing its own metal"}, "°C": [100, 150, 200, 250, 300, 350, 400], "Ru in a cycle": [0, 0, 0, 0, 0, 0, 0], "Al in a cycle": [0, 0, 0.0055, 0.017, 0.032, 0.036, 0.0098], "Ru from the precursor alone, with no sink for its carbon": [0, 0, 0, 0, 0, 0, 0], "Ru from the precursor alone, if its residues can form solids, and its carbon graphite, with no barrier": [0, 0, 0, 0, 0, 0, 0], "still_changing_in_the_last_cycle": "125 and 300 to 400 °C", "C left in broken ligands by its first dose": [0, 0, 0, 0, 0, 0, 0], "at_400_°C_where_the_cycles_give_no_growth": {"left_on_each_nm2": {"Al*": 14, "Al(C2H5)*": 4.6, "CCCC*": 4.0, "CCC*": 0.25}}}, "rev-vdW-DF2, if every adsorbate crowds every other": {"50 to 300 °C": "no growth of RuAl, with solid Al2O3 favoured", "325 to 650 °C": "no growth of RuAl, with solid C favoured"}}, "one_simulated_cycle": {"about": "Cycle 100 of rev-vdW-DF2's simulation at 400 °C, on each nm². Only the largest amounts are given.", "doses": [{"dose": "Ru(acac)2(CO)2", "gases_given_off_less_taken_up": {}, "left_after_its_purge": {"Al*": 14, "Al(C2H5)*": 4.6, "CCCC*": 4.0, "CCC*": 0.32}, "change_in_solids": {}}, {"dose": "Al(C2H5)3", "gases_given_off_less_taken_up": {"C2H4(g)": 0.035, "H2(g)": 0.017, "Al(C2H5)3(g)": -0.017, "C2H6(g)": 0.012}, "left_after_its_purge": {"Al*": 14, "Al(C2H5)*": 4.6, "CCCC*": 4.0, "CCC*": 0.32}, "change_in_solids": {}}]}, "simulated_window_up_to_400_°C": {"rev-vdW-DF2": "none", "r²SCAN+rVV10": "none", "optB88-vdW": "none", "RPBE": "none", "agreement": "No functional has one.", "rev-vdW-DF2, if every adsorbate crowds every other": "none"}}